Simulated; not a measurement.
{"formula": "Ca2Hg", "space_group": "Pnma", "property": "orbital make-up of the electronic states", "method": {"name": "r²SCAN, with Löwdin's projections of the states", "program": "our DFT code", "known_error": "In our tests on 61 crystals, our DFT code and VASP agreed within 0.05 eV on a centre and 1 point on a share nine times in ten, but another choice of orbitals often changes a share by 10 to 60% of itself, and typically moves a centre by 0.1 eV, or by 0.3 for an early metal's d and 0.7 for a metal's p."}, "notes": ["Our DFT code projects the states on free atoms' orbitals, made orthogonal by Löwdin's method, and our own script averages over energy, so counts and shares are approximate.", "A shell's centre is the mean energy of the middle 80% of its filled states, over all its element's atoms, and its marks are the means around their 10% and 90% points. Its count includes its share of the bonds, so a formally empty shell has one too.", "Energies are from the Fermi level, and states are counted down to −17 eV. A shell may have gaps between its marks, so its centre is a mean and needn't be a level. Weight in a distant band can pull a mark far out, and the centre too.", "Densities of states are of both spins, and are converged to about 5%, except beside narrow peaks and in dips. Those at the Fermi level are averaged over about 0.1 eV, so beside a steep edge they take in its tail.", "The rest of the states lies in shells that aren't named, such as most elements' outer s, or in no orbital, as between the atoms. Most metals' empty p shells aren't projected on, so their neighbours' counts and shares take in part of that weight.", "The empty d shell of Ca is projected on for the shares, and not for the counts.", "The d shell of Ca is wide enough to take in part of the neighbours' states, so its weight at the Fermi level can be too high.", "These states are calculated without spin–orbit coupling, which would split Hg 5d."], "caution": "The crystal's structure or ground state is in some doubt; see the notes after the results.", "structure": {"cell": {"a": 7.719, "b": 4.919, "c": 9.861}, "sites": [["Ca", "4c", 0.0265, 0.25, 0.1761], ["Ca", "4c", 0.1506, 0.25, 0.5697], ["Hg", "4c", 0.2459, 0.25, 0.8819]], "relaxed_in": "r²SCAN", "starting_structure": "a calculated one from the Materials Project"}, "values": {"filled_shells": {"Hg 5d": {"electrons_per_atom": 10.0, "centre_eV": -7.6, "lower_mark_eV": -7.7, "upper_mark_eV": -7.5}}, "states_at_the_fermi_level_per_eV_per_atom": 0.81, "mean_states_per_eV_per_atom_in_ranges_from_the_fermi_level": {"−1.5 to 0 eV": 0.56, "−0.3 to 0 eV": 0.79, "0 to 0.3 eV": 0.87, "0 to 1.5 eV": 0.76}, "shares_at_the_fermi_level_percent": {"Ca 3d": 61, "the rest": 38}, "states_at_the_fermi_level_per_eV_per_atom_of_its_element": {"Ca 3d": 0.74, "Hg 5d": 0.01}}, "ground_state": {"method": "r²SCAN", "program": "our DFT code", "energy_above_hull_meV_per_atom": 0, "magnetic_order": "none"}, "notes_on_the_results": {"notes": ["Within 1.5 eV of the Fermi level the density of states, per eV and atom and averaged over about 0.1 eV, is highest (1.09) at the upper end of that range. Within 1.5 eV of the Fermi level it is lowest (0.34) at −1.10 eV.", "The remaining notes are on the crystal's structure and ground state.", "Learned potentials relaxed some other structures of this formula and put them higher, and DFT didn't calculate them, so one may still be lower."]}, "run_times": {"this_property": ["Our DFT code, r²SCAN single point with density of states, 2 runs (12 atoms, 140 k-points, 882-point k-mesh for the density of states): 33 s each on 16 vCPUs (AMD EPYC).", "Of these, the runs added for the analysis of the shells (methods run: r²SCAN) used 8.8 vCPU-minutes.", "Of these, the runs added for the analysis of the Fermi level (methods run: r²SCAN) used 8.8 vCPU-minutes.", "A calculation may also rest on runs that weren't added for it."]}}